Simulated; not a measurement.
{"formula": "MnNi", "space_group": "P4/mmm", "property": "relaxed structure and ground state", "method": {"name": "PBEsol", "program": "dft", "in_general": "The crystal is relaxed with density functional theory in a plane-wave PAW code, using PBEsol, a GGA functional, with spin. DFT starts from a learned potential's guess (PET-MAD or PET-OMat) where that lies near the starting structure, and from the starting structure too where the guess goes far. A few collinear magnetic orders are tried wherever a moment survives, and the relaxation keeps the starting symmetry unless such an order lowers it. All this is at 0 K, for perfectly ordered crystals, without zero-point energy, spin–orbit coupling, a Hubbard U or long-range dispersion forces."}, "structure": {"cell": {"a": 2.495, "c": 3.55}, "sites": [["Mn", "1a", 0, 0, 0], ["Ni", "1d", 0.5, 0.5, 0.5]], "relaxed_in": "PBEsol", "starting_structure": "a calculated one from the Open Quantum Materials Database", "before_relaxation": {"space_group": "P4/mmm", "cell": {"a": 2.703, "c": 3.289}, "sites": [["Mn", "1a", 0, 0, 0], ["Ni", "1d", 0.5, 0.5, 0.5]]}}, "values": {"volume_Å3_per_atom": 11.05, "density_g_per_cm3": 8.54, "formation_energy_eV_per_atom": -0.1, "band_gap_eV": 0.0, "magnetic_order": "antiferromagnetic", "net_spin_moment_μB_per_formula_unit": 0.0, "largest_atomic_spin_moment_μB": 2.83}, "notes_on_the_results": {"notes": ["Relaxed MnNi: space group P4/mmm, 2 atoms in the primitive cell, 11.05 Å³ per atom, 8.54 g/cm³", "Neighbours: Mn has 4 Mn at 2.49 Å and 8 Ni at 2.50 Å [cuboctahedron]. Ni has 4 Ni at 2.49 Å and 8 Mn at 2.50 Å [cuboctahedron].", "DFT ends in this structure both from the starting structure and from a learned potential's guess.", "Formation energy: −0.100 eV per atom, from α-Mn (space group I-43m, taken as ferrimagnetic, unlike the real metal) and ferromagnetic fcc Ni (space group Fm-3m).", "Magnetism: antiferromagnetic, with no net moment. Spins are opposed in all of the Mn–Mn pairs at 2.49 Å and in none at 3.53 Å. The spins form alternating (110) layers, 1.8 Å apart. The moments within atomic spheres, whose radii are about 0.4 of each atom's shortest bond and so grow with it, are Mn ±2.83 μB.", "This is the lowest state found from 17 collinear starts. On one structure close to the final one, rougher runs with fewer k-points give the states these energies in meV per Mn, by the share of Mn–Mn pairs that are opposed: this order (all at 2.49 Å and none at 3.55 Å), −375; all at 2.49 Å and all at 3.55 Å, −265; half at 2.49 Å and none at 3.55 Å, −97; parallel (1.6 μB on Mn), 0. With each relaxed and with the full k-points, this state lies 335 meV per Mn below parallel spins. The list leaves out further states, from +78 up.", "Band gap (PBEsol): none, so it is a metal. Its electrons could fill whole bands, but these overlap the next by at least 1.64 eV. The density of states at the Fermi level, averaged over about 0.1 eV, is 0.22 per eV per atom."]}, "run_times": {"this_calculation": ["The learned potential PET-OMat, first guess at the structure, which DFT may not use (2 atoms): 12 s on 4 vCPUs (AMD EPYC).", "PBEsol single point, 20 runs (spin-polarised): from 3 s (2 atoms, 320 k-points) to 18 s (8 atoms, 576 k-points, light settings) on 4 vCPUs (AMD EPYC), summing to 2.0 min.", "PBEsol relaxation, 14 runs (spin-polarised): from 7 s (2 atoms, 1,372 k-points, 7 steps) to 19 s (2 atoms, 9,386 k-points, 6 steps) on 4 vCPUs (AMD EPYC), summing to 3.0 min.", "PBEsol relaxation, 2 runs (4 atoms, spin-polarised): 10 s (4,394 k-points, 4 steps) and 14 s (4,800 k-points, 5 steps) on 16 vCPUs (Intel Xeon).", "PBEsol single point (2 atoms, 2,304 k-points, spin-polarised, light settings): 3 s on 4 vCPUs (AMD EPYC).", "PBEsol single point with band energies (4 atoms, 4,394 k-points, bands at 410 k-points, spin-polarised): 16 s on 4 vCPUs (AMD EPYC).", "Together these used 28 vCPU-minutes."]}}